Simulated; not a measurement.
{"formula": "Sc2CrPd9", "space_group": "P4/mmm", "property": "orbital make-up of the electronic states", "method": {"name": "r²SCAN, with Löwdin's projections of the states", "program": "our DFT code", "known_error": "In our tests on 61 crystals, our DFT code and VASP agreed within 0.05 eV on a centre and 1 point on a share nine times in ten, but another choice of orbitals often changes a share by 10 to 60% of itself, and typically moves a centre by 0.1 eV, or by 0.3 for an early metal's d and 0.7 for a metal's p."}, "notes": ["Our DFT code projects the states on free atoms' orbitals, made orthogonal by Löwdin's method, and our own script averages over energy, so counts and shares are approximate.", "A shell's centre is the mean energy of the middle 80% of its filled states, over all its element's atoms, and its marks are the means around their 10% and 90% points. Its count includes its share of the bonds, so a formally empty shell has one too.", "Energies are from the Fermi level, and states are counted down to −12 eV, or −17 for Sc 3d and Cr 3d. A shell may have gaps between its marks, so its centre is a mean and needn't be a level. Weight in a distant band can pull a mark far out, and the centre too.", "Densities of states are of both spins, and are converged to about 5%, except beside narrow peaks and in dips. Those at the Fermi level are averaged over about 0.1 eV, so beside a steep edge they take in its tail.", "The rest of the states lies in shells that aren't named, such as most elements' outer s, or in no orbital, as between the atoms. Most metals' empty p shells aren't projected on, so their neighbours' counts and shares take in part of that weight.", "The d shell of Sc is wide enough to take in part of the neighbours' states, so its weight in the filled states and at the Fermi level can be too high.", "The remaining notes are on the crystal's structure and ground state.", "r²SCAN puts the magnetic metals Cr, Fe and Co too low in energy beside many of their compounds, so one that has been made can seem unstable, most of all where that element is among its competing phases.", "r²SCAN can give a metal moments that are too large, or that the real one lacks, and can choose the wrong order."], "values": {"filled_shells": {"Sc 3d": {"electrons_per_atom": 1.7, "centre_eV": -2.71, "lower_mark_eV": -4.6, "upper_mark_eV": -0.6}, "Cr 3d": {"electrons_per_atom": 4.8, "centre_eV": -1.77, "lower_mark_eV": -4.2, "upper_mark_eV": -0.3}, "Pd 4d": {"electrons_per_atom": 9.3, "centre_eV": -2.78, "lower_mark_eV": -4.5, "upper_mark_eV": -0.9}}, "states_at_the_fermi_level_per_eV_per_atom": 0.78, "mean_states_per_eV_per_atom_in_ranges_from_the_fermi_level": {"−1.5 to 0 eV": 1.14, "−0.3 to 0 eV": 0.98, "0 to 0.3 eV": 0.53, "0 to 1.5 eV": 0.27}, "shares_at_the_fermi_level_percent": {"Pd 4d": 61, "Cr 3d": 16, "Sc 3d": 8, "the rest": 15}, "states_at_the_fermi_level_per_eV_per_atom_of_its_element": {"Sc 3d": 0.35, "Cr 3d": 1.51, "Pd 4d": 0.63}}, "structure": {"cell": {"a": 3.946, "c": 11.874}, "sites": [["Sc", "2g", 0, 0, 0.3317], ["Cr", "1a", 0, 0, 0], ["Pd", "1c", 0.5, 0.5, 0], ["Pd", "2e", 0, 0.5, 0.5], ["Pd", "2h", 0.5, 0.5, 0.3314], ["Pd", "4i", 0, 0.5, 0.1629]], "relaxed_in": "r²SCAN", "starting_structure": "a calculated one from the Alexandria database"}, "ground_state": {"method": "r²SCAN", "program": "our DFT code", "energy_above_hull_meV_per_atom": 9, "magnetic_order": "antiferromagnetic"}, "notes_on_the_results": {"notes": ["Within 1.5 eV of the Fermi level the density of states, per eV and atom and averaged over about 0.1 eV, is highest (1.69) at the lower end of that range. Within 1.5 eV of the Fermi level it is lowest (0.11) at +1.40 eV."]}, "run_times": {"this_property": ["Our DFT code, r²SCAN single point with density of states (24 atoms, 7×7×7 k-mesh, 12×12×12 k-mesh for the density of states, spin-polarised): 3.8 min on 16 vCPUs (AMD EPYC)."]}}